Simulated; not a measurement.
{"formula": "Y3Mg2Au3Cd", "space_group": "Amm2", "property": "Mössbauer parameters", "of": {"nucleus": "197Au"}, "method": {"name": "r²SCAN", "program": "dft", "known_error": "Those of linear gold(I) were 11 to 38% too small, and those of square-planar gold(III) up to 1.9 mm/s off, most of all where the measured one is near zero."}, "notes": ["Spin–orbit coupling is left out, which can move the gradients at and beside Au. In our tests it moved some heavy elements' by next to nothing, and Bi's in Bi₂Se₃ by over half.", "The line was fitted to shifts from −1.47 to +2.45 mm/s, so one outside that range may be further off."], "caution": "Some of these results are doubtful; see the notes after them.", "values": {"sites": {"Au1": {"isomer_shift_mm_per_s": null, "quadrupole_splitting_mm_per_s": 0.78, "Vzz_1e21_V_per_m2": 7.36, "asymmetry": 0.03, "Vzz_axis": "along a"}, "Au2": {"isomer_shift_mm_per_s": null, "quadrupole_splitting_mm_per_s": 1.85, "Vzz_1e21_V_per_m2": 17.0, "asymmetry": 0.38, "Vzz_axis": "along a"}}}, "structure": {"cell": {"a": 4.043, "b": 13.127, "c": 7.651}, "sites": [["Y", "2a", 0, 0, 0], ["Y", "4d", 0, 0.2005, 0.3742], ["Mg", "4e", 0.5, 0.1236, 0.7064], ["Au", "2a", 0, 0, 0.598], ["Au", "4e", 0.5, 0.1709, 0.0748], ["Cd", "2b", 0.5, 0, 0.3308]], "relaxed_in": "r²SCAN", "starting_structure": "a guess, made by putting other elements into another crystal's structure, and relaxing or resizing it with learned potentials"}, "ground_state": {"method": "r²SCAN", "program": "dft", "energy_above_hull_meV_per_atom": 0, "magnetic_order": "none"}, "notes_on_the_results": {"notes": ["The parameters are for atoms at rest. Velocities are for the γ ray of 77.3 keV. The splitting has the sign of eQVzz, for the ground level's tabulated quadrupole moment Q of +547 mb (Stone, IAEA, INDC(NDS)-0833, 2021). A site's number counts its element's sites in the structure's order.", "At Au1 the isomer shift comes out as +5.95 mm/s.", "At Au1, a coarser mesh of k-points changes the quadrupole splitting by 0.08 mm/s.", "At Au2 the isomer shift comes out as +6.35 mm/s.", "By Löwdin's projections in the DFT code, Au1's d orbitals hold 9.73 electrons, and dxy + dx²−y² − (dxz + dyz)/2 − dz² is −0.04, with z along the axis of Vzz; Au2's d orbitals hold 9.62 electrons, and dxy + dx²−y² − (dxz + dyz)/2 − dz² is +0.02, with z along the axis of Vzz. These counts move charge from anions to cations, so they compare only between sites with like neighbours, and to about 0.03 electron. A positive imbalance makes Vzz more positive, but uneven p orbitals, which aren't counted, often outweigh it.", "The isomer shift is against a source in Pt, from the density at the nucleus by a straight line that is fitted to the measured shifts of 12 sites. It misses those by nearly a fifth of their range, so the shift isn't given as a value."]}, "run_times": {"this_property": ["r²SCAN single point with electric field gradients (9 atoms, 1,920 k-points): 3.5 min on 4 vCPUs (Intel Xeon).", "r²SCAN single point with electric field gradients on a coarser k-mesh as a check (9 atoms, 960 k-points): 3.0 min on 4 vCPUs (Intel Xeon).", "r²SCAN single point (9 atoms, 480 k-points): 57 s on 4 vCPUs (Intel Xeon).", "Together these used 30 vCPU-minutes."]}}